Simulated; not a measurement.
{"formula": "Hf2CoRh", "space_group": "P4/mmm", "property": "electric field gradients and quadrupole couplings", "method": {"name": "r²SCAN", "program": "dft", "known_error": "In our tests on 74 crystals, none a known magnet or with a U, 83 quadrupole couplings lay typically 10% from the measured ones, but small ones can be far off, and in four salts with nearly degenerate d orbitals Fe's Mössbauer splittings were mostly 1.6 to 3 times too large."}, "notes": ["The gradients are for atoms at rest. Vzz is the tensor's principal value of largest size. A coupling is the size of eQVzz/h, for the isotope's tabulated quadrupole moment Q (Stone, IAEA, INDC(NDS)-0833, 2021).", "Spin–orbit coupling is left out, which can move the gradients at and beside Hf. In our tests it moved some heavy elements' by next to nothing, and Bi's in Bi₂Se₃ by over half.", "The gradients are those of the magnetic state, whose order, uneven filling of the orbitals or slight distortion can give a site a gradient or an asymmetry that the structure's symmetry forbids. Where it makes a site's atoms differ, the largest is given. An NQR line leaves out the hyperfine field of that order, which would split it.", "The remaining notes are on the crystal's structure and ground state.", "r²SCAN puts the magnetic metals Cr, Fe and Co too low in energy beside many of their compounds, so one that has been made can seem unstable, most of all where that element is among its competing phases.", "r²SCAN can give a metal moments that are too large, or that the real one lacks, and can choose the wrong order."], "caution": "Some of these results are doubtful; see the notes after them.", "structure": {"cell": {"a": 3.19, "c": 6.523}, "sites": [["Hf", "2g", 0, 0, 0.2422], ["Co", "1c", 0.5, 0.5, 0], ["Rh", "1d", 0.5, 0.5, 0.5]], "relaxed_in": "r²SCAN", "starting_structure": "a calculated one from the Alexandria database"}, "values": {"sites": {"Hf": {"Vzz_1e21_V_per_m2": -2.09, "asymmetry": 0.0, "isotope": "177Hf", "quadrupole_coupling_size_MHz": 170, "highest_NQR_line_MHz": 36.5}, "Co": {"Vzz_1e21_V_per_m2": 0.57, "asymmetry": 0.0, "Vzz_axis": "along c", "isotope": "59Co", "quadrupole_coupling_size_MHz": 5.74, "highest_NQR_line_MHz": 1.23}, "Rh": {"Vzz_1e21_V_per_m2": -4.86, "asymmetry": 0.0}}}, "ground_state": {"method": "r²SCAN", "program": "dft", "energy_above_hull_meV_per_atom": 25, "magnetic_order": "antiferromagnetic"}, "notes_on_the_results": {"notes": ["At Co, a coarser mesh of k-points changes the gradient by 10%.", "By Löwdin's projections, Co's d orbitals hold 7.74 electrons, and dxy + dx²−y² − (dxz + dyz)/2 − dz² is −0.07, with z along the axis of Vzz. These counts move charge from anions to cations, so they compare only between sites with like neighbours, and to about 0.03 electron. A positive imbalance makes Vzz more positive, but uneven p orbitals, which aren't counted, often outweigh it.", "At Hf and Rh, a coarser mesh of k-points may change the gradient by up to a quarter, or by 0.04 × 10²¹ V/m² where it is small.", "The remaining notes are on the crystal's structure and ground state.", "Against the structure on which the magnetic orders were first compared, the lowest one's relaxation strains the crystal by up to 1.8%."]}, "run_times": {"this_property": ["r²SCAN single point with electric field gradients, 2 runs (8 atoms, spin-polarised): 31 s (1,452 k-points) and 52 s (3,240 k-points) on 16 vCPUs (AMD EPYC).", "r²SCAN single point (8 atoms, 676 k-points, spin-polarised): 62 s on 4 vCPUs (AMD EPYC).", "Together these used 26 vCPU-minutes."]}}